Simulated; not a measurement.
{"molecule": "HfMe2", "what": "How dimethylhafnium ionises, takes up an electron and breaks into ions, in the gas", "formula": "C2H6Hf", "ligands": {"Me": "methyl"}, "about": "Each species is calculated as one molecule in vacuum, in its lowest form found. Molecules are chosen to fill series, and some have never been made.", "series": ["The ions of MMe2, in the gas", "The ions of HfMeX, in the gas", "The ions of HfX2, in the gas", "The ions of HfCpₙMe2, in the gas", "The ions of HfCp₂₋ₙMeₙ, in the gas", "The ions of Hf(MeCp)₂₋ₙMeₙ, in the gas", "The ions of HfMeₙ, in the gas", "The ions of HfMe₂₋ₙFₙ, in the gas", "The ions of HfMe₂₋ₙClₙ, in the gas", "The ions of HfMe₂₋ₙ(NMe2)ₙ, in the gas", "The ions of HfMe₂₋ₙ(OMe)ₙ, in the gas", "Ions by the loss of Me from MMe2, in the gas", "Ions by the loss of Me from HfMeX, in the gas", "Ions by the loss of X from HfMeX, in the gas", "Ions by the loss of X from HfX2, in the gas", "Ions by the loss of Me from HfCpₙMe2, in the gas", "Ions by the loss of Me from HfMeₙ, in the gas"], "method": {"program": "PySCF 2.15.1, with density fitting. Our own code converges most of its orbitals, by direct minimisation, moves the atoms, and does some of its sums in a faster order.", "structures": "Relaxed in ωB97X-D3(BJ) and def2-TZVP (def2-SVP on C and H past 12 atoms), with core potentials beyond Kr, and with diffuse s and p functions for an anion. Differences of its forces gave the harmonic vibrations. Hirshfeld's charges and spins rest on spherical, spin-restricted Hartree–Fock atoms in their ground configurations, with fractional fillings.", "search": "A neutral's shapes, conformers and spins were searched with the learned potential OrbMol-v2, and then with DFT. Each ion was relaxed in its likely spins, first in def2-SVP, from the neutral's structure, from forms that the potential proposed and, with up to 8 atoms, from stretched and bent ones. It's the lowest form that any start reached, even if its bonds changed. Other isomers weren't searched for, and may lie lower.", "energies": "Differences of single points on those structures, with all electrons and scalar relativity (X2C), in x2c-TZVPPall with diffuse s, p and d functions (on H, x2c-TZVPall with a diffuse s). Each electronic state is the lowest found in ωB97X-D3(BJ), and the other methods start from it. Open shells are unrestricted, and so is a singlet where that was found to lower it. The main method is ωB97M-V, whose VV10 term is added after convergence, and B2GP-PLYP is a double hybrid. Each species has the spin that is lowest in ωB97M-V, unless all three other functionals put another lower. PBE0, and r²SCAN more so, tend to spread a hole or an extra electron too widely, which makes such ions too stable. An anion counts only if it holds its electron, in ωB97M-V and at its own structure, since the energy of one that doesn't depends on the basis.", "CCSD(T)": "On BHandHLYP's determinant of the same state, in x2c-QZVPPall with diffuse s to f functions (on H, x2c-TZVPPall with diffuse s and p). The empty orbitals are cut to the natural ones with fillings over about 10⁻⁴, and MP2 adds the rest. The valence is correlated, with the outer core of groups 1 to 12 and the filled d shell of groups 13 and 14. It isn't extrapolated to a complete basis.", "shared_terms": "Every method's value includes the same spin–orbit shift, from two-component X2C with Boettger's screening, in a split-valence basis, with 30% exact and 70% non-collinear Slater exchange, whose spin part is scaled where a transition metal's spin would otherwise change. In tests that scaling itself lowered a state by up to 0.14 eV (2% of an ionisation energy), and which states had it isn't recorded. The shift can also miss much of a degenerate level's lowering, which matters most in small radicals of heavy metals. Adiabatic values and thresholds are for 0 K, with the same unscaled zero-point energies. Vertical ones have none. An affinity is positive where the anion lies below the neutral.", "neutrals_whose_search_was_refined_in_PBE0-D3(BJ)_in_dft": ["HfMe2", "HfMe", "CH3"]}, "checks_against_measurements": ["On 24 measured vertical ionisation energies of transition metals' compounds (d⁰ and d¹⁰ halides and oxides, metallocenes and two carbonyls), ωB97M-V is off by a mean of 0.22 eV (2.3%), which passes the limit of 5% that was set beforehand, as do its trends. It had no case like this one, so this counts as unchecked.", "On 23 measured adiabatic ionisation energies of transition metals' compounds (small oxides, carbonyls, Cp compounds and three monofluorides), ωB97M-V is off by a mean of 0.22 eV (2.9%), which passes the limit of 5% that was set beforehand, as do its trends. It had no case like this one, so this counts as unchecked.", "On 36 measured adiabatic electron affinities of transition metals' compounds (mostly oxides and carbonyls, with only two halides), ωB97M-V is off by a mean of 0.20 eV (9.8%), which passes the limit of 12% that was set beforehand, as do its trends. It had no case like this one, so this counts as unchecked.", "On 14 measured vertical detachment energies (two thirds of them of metal halides' closed-shell anions), ωB97M-V is off by a mean of 0.13 eV (2.7%), but that is too few to judge. It gave no value for 1 more. Its mean signed error is -2.0%, and its largest is 0.22 eV. Its differences between related molecules are 17% off, and 5 of the 5 that are clearly not zero have the right sign. The other methods' mean errors are PBE0-D3(BJ) 11.1% on 14, r²SCAN-D4 15.0% on 14, B2GP-PLYP-D3(BJ) 5.4% on 14, CCSD(T) 1.2% on 14.", "On 16 measured thresholds of dissociative ionisation (of halomethanes, three hydrides and three carbonyls), ωB97M-V is off by a mean of 0.25 eV (2.1%), which passes the limit of 3% that was set beforehand, as do its trends. It had no case like this one, so this counts as unchecked.", "Vertical affinities and the other thresholds have no check of their own."], "check_of_the_search": "120 of these molecules, of up to 25 atoms, were drawn at random and calculated again from other starts, with twice the search. Of 63 main-group ones, 59 kept their ionisation energies and adiabatic affinity within 0.05 eV (about 0.5% of an ionisation energy), and in 1 a value changed by over 0.2 eV or only one search found the ion. Of 57 with a transition metal, 54 kept their ionisation energies and adiabatic affinity within 0.05 eV (about 0.5% of an ionisation energy), and in none a value changed by over 0.2 eV or only one search found the ion.", "check_in_a_second_code": "Psi4 1.11 repeated ωB97M-V's single points for 56 small molecules drawn at random, from its own first guess and with no search for the electronic state. Of 99 adiabatic ionisation energies and affinities, 88 agree within 0.02 eV (about 0.2% of an ionisation energy, or 1% of an affinity), and 9 differ by over 0.1 eV. In 8 of those Psi4's total energies are the higher, as they would be if it stopped in a higher state. The median difference is 0.3 meV. ", "doubts": ["Some of these results are doubtful; see the notes after them."], "ionisation": {"vertical_ionisation_energy": {"eV": {"ωB97M-V": 6.67, "PBE0-D3(BJ)": 6.52, "r²SCAN-D4": 6.53, "B2GP-PLYP-D3(BJ)": 6.57, "CCSD(T)": 6.8}, "agreement": "They agree on its sign, and span 0.28 eV (4% of ωB97M-V's).", "of_which_eV": {"spin–orbit": 0.05}}, "adiabatic_ionisation_energy": {"eV": {"ωB97M-V": 6.45, "PBE0-D3(BJ)": 6.26, "r²SCAN-D4": 6.23, "B2GP-PLYP-D3(BJ)": 6.34, "CCSD(T)": 6.6}, "agreement": "They agree on its sign, and span 0.37 eV (6% of ωB97M-V's).", "of_which_eV": {"zero-point": 0.03, "spin–orbit": 0.03}}, "the_ion's_relaxation_from_the_neutral's_structure_in_ωB97M-V_eV": -0.24, "the_orbital_that_is_emptied_in_ωB97M-V": {"percent_on": {"Hf 6s": 50, "Hf 5d": 40, "beyond the free atoms' filled and partly filled shells": 5}, "rms_radius_Å": 1.8, "without_that_electron_it_is_a": "doublet"}}, "attachment": {"anion's_vertical_detachment_energy": {"eV": {"ωB97M-V": 0.38, "PBE0-D3(BJ)": 0.47, "r²SCAN-D4": 0.5, "B2GP-PLYP-D3(BJ)": 0.42, "CCSD(T)": 0.5}, "agreement": "They agree on its sign, and span 0.12 eV (32% of ωB97M-V's).", "of_which_eV": {"spin–orbit": 0.02}}, "the_ion's_relaxation_from_the_neutral's_structure_in_ωB97M-V_eV": -0.04, "the_extra_electron's_orbital_in_the_relaxed_anion_in_ωB97M-V": {"percent_on": {"Hf 5d": 92, "beyond the free atoms' filled and partly filled shells": 7}, "rms_radius_Å": 1.7, "without_that_electron_it_is_a": "singlet"}}, "breaking": {"a_threshold_is": "The least energy that an electron has to bring, for two parts at rest in their lowest forms. An ion can appear later than that, since no barrier or rate of breaking is calculated, and attachment happens only at the molecule's resonances, which aren't calculated either. A negative threshold means that the step gives out energy. To break a bond into neutrals or an ion pair, an electron usually has to excite the molecule first, which can take several eV more than the energy given. Only the breaks that are listed were calculated, and another, such as one within a ligand or the loss of H2 or HX, may need less.", "breaks": [{"parts": [{"species": "HfMe", "name": "methylhafnium", "spins": {"HfMe": "doublet", "HfMe⁺": "singlet", "HfMe⁻": "triplet"}, "in_ωB97M-V_eV": {"adiabatic ionisation energy": 6.37, "adiabatic electron affinity": -0.02}}, {"species": "CH3", "name": "methyl radical", "spins": {"CH3": "doublet", "CH3⁺": "singlet", "CH3⁻": "singlet"}, "in_ωB97M-V_eV": {"adiabatic ionisation energy": 9.74, "adiabatic electron affinity": 0.05}}], "thresholds": [{"bond dissociation energy at 0 K": "HfMe2 → HfMe + CH3", "eV": {"ωB97M-V": 3.03, "PBE0-D3(BJ)": 3.06, "r²SCAN-D4": 3.01, "B2GP-PLYP-D3(BJ)": 3.02, "CCSD(T)": 3.04}, "agreement": "They agree on its sign, and span 0.05 eV (2% of ωB97M-V's).", "of_which_eV": {"zero-point": -0.12, "spin–orbit": -0.12}}, {"dissociative ionisation": "e⁻ + HfMe2 → HfMe⁺ + CH3 + 2 e⁻", "eV": {"ωB97M-V": 9.4, "PBE0-D3(BJ)": 9.41, "r²SCAN-D4": 9.31, "B2GP-PLYP-D3(BJ)": 9.4, "CCSD(T)": 9.51}, "agreement": "They agree on its sign, and span 0.20 eV (2% of ωB97M-V's).", "of_which_eV": {"zero-point": -0.09, "spin–orbit": -0.03}, "dissociation_energy_of_HfMe2⁺_into_these_in_ωB97M-V_eV": 2.95}, {"dissociative ionisation": "e⁻ + HfMe2 → HfMe + CH3⁺ + 2 e⁻", "eV": {"ωB97M-V": 12.76, "PBE0-D3(BJ)": 13.05, "r²SCAN-D4": 13.16, "B2GP-PLYP-D3(BJ)": 12.8, "CCSD(T)": 12.85}, "agreement": "They agree on its sign, and span 0.40 eV (3% of ωB97M-V's).", "of_which_eV": {"zero-point": -0.08, "spin–orbit": -0.12}, "dissociation_energy_of_HfMe2⁺_into_these_in_ωB97M-V_eV": 6.32}, {"dissociative attachment": "e⁻ + HfMe2 → HfMe⁻ + CH3", "eV": {"ωB97M-V": 3.05, "PBE0-D3(BJ)": 2.85, "r²SCAN-D4": 2.72, "B2GP-PLYP-D3(BJ)": 2.99, "CCSD(T)": 2.93}, "agreement": "They agree on its sign, and span 0.33 eV (11% of ωB97M-V's).", "of_which_eV": {"zero-point": -0.13, "spin–orbit": -0.06}, "dissociation_energy_of_HfMe2⁻_into_these_in_ωB97M-V_eV": 3.37}, {"dissociative attachment": "e⁻ + HfMe2 → HfMe + CH3⁻", "eV": {"ωB97M-V": 2.98, "PBE0-D3(BJ)": 3.14, "r²SCAN-D4": 3.14, "B2GP-PLYP-D3(BJ)": 3.07, "CCSD(T)": 2.99}, "agreement": "They agree on its sign, and span 0.16 eV (5% of ωB97M-V's).", "of_which_eV": {"zero-point": -0.15, "spin–orbit": -0.12}, "dissociation_energy_of_HfMe2⁻_into_these_in_ωB97M-V_eV": 3.29}, {"ion pair": "e⁻ + HfMe2 → HfMe⁺ + CH3⁻ + e⁻", "eV": {"ωB97M-V": 9.35, "PBE0-D3(BJ)": 9.48, "r²SCAN-D4": 9.44, "B2GP-PLYP-D3(BJ)": 9.44, "CCSD(T)": 9.46}, "agreement": "They agree on its sign, and span 0.13 eV (1% of ωB97M-V's).", "of_which_eV": {"zero-point": -0.12, "spin–orbit": -0.03}}]}], "notes": ["In ωB97M-V the lowest dissociative ionisation here is e⁻ + HfMe2 → HfMe⁺ + CH3 + 2 e⁻, at 9.40 eV. It's the lowest in the other methods too.", "In ωB97M-V the lowest dissociative attachment here is e⁻ + HfMe2 → HfMe + CH3⁻, at 2.98 eV. Another is lower in PBE0-D3(BJ), r²SCAN-D4, B2GP-PLYP-D3(BJ) and CCSD(T)."]}, "structures": [{"species": "HfMe2", "spin": "singlet", "spins_relaxed": ["singlet", "triplet"], "electronic_energies_of_other_low_spins_over_this_one_eV": {"triplet": {"ωB97M-V": 0.55, "PBE0-D3(BJ)": 0.31, "r²SCAN-D4": 0.26, "B2GP-PLYP-D3(BJ)": 0.46}}, "in_ωB97X-D3(BJ)": {"parts": [{"part": "Hf", "count": 1, "Hirshfeld_charge_e": 0.44}, {"part": "Me", "count": 2, "distances_Å": {"Hf–C": 2.171}, "Hirshfeld_charge_e": -0.22}], "angles_degrees": {"C–Hf–C": [127]}, "zero_point_energy_eV": 1.806, "atoms_Å": "Hf 0.000 0.000 0.000; C -1.675 1.234 0.621; H -1.939 1.367 1.672; H -1.477 2.230 0.188; H -2.553 0.818 0.096; C 1.333 -1.127 1.291; H 1.249 -2.174 0.951; H 1.236 -1.114 2.379; H 2.349 -0.780 1.032"}}, {"species": "HfMe2⁺", "spin": "doublet", "⟨S²⟩_in_ωB97M-V": 0.75, "starts_relaxed": {"by the learned potential": 14, "by DFT": 2}, "in_ωB97X-D3(BJ)": {"parts": [{"part": "Hf", "count": 1, "Hirshfeld_charge_e": 1.07, "Hirshfeld_spin": 0.94}, {"part": "Me", "count": 2, "distances_Å": {"Hf–C": 2.123}, "Hirshfeld_charge_e": -0.04, "Hirshfeld_spin": 0.03}], "angles_degrees": {"C–Hf–C": [103]}, "zero_point_energy_eV": 1.835, "atoms_Å": "Hf 0.000 0.000 0.000; C 2.035 -0.327 0.510; H 2.144 -1.177 1.193; H 2.627 -0.528 -0.393; H 2.447 0.563 1.004; C -1.027 -0.584 1.764; H -0.415 -0.426 2.659; H -1.286 -1.650 1.712; H -1.955 -0.006 1.870"}}, {"species": "HfMe2⁻", "spin": "doublet", "⟨S²⟩_in_ωB97M-V": 0.76, "spins_relaxed": ["doublet", "quartet"], "starts_relaxed": {"by the learned potential": 28, "by DFT": 4}, "in_ωB97X-D3(BJ)": {"parts": [{"part": "Hf", "count": 1, "Hirshfeld_charge_e": -0.18, "Hirshfeld_spin": 0.97}, {"part": "Me", "count": 2, "distances_Å": {"Hf–C": 2.241}, "Hirshfeld_charge_e": -0.41, "Hirshfeld_spin": 0.02}], "angles_degrees": {"C–Hf–C": [133]}, "zero_point_energy_eV": 1.765, "atoms_Å": "Hf 0.000 0.000 0.000; C -2.004 0.266 0.965; H -2.842 -0.419 0.795; H -2.324 1.288 0.685; H -1.782 0.285 2.050; C 0.786 -1.458 -1.510; H 0.169 -2.255 -1.939; H 1.167 -0.827 -2.336; H 1.666 -1.919 -1.024"}}], "notes_on_the_results": {"doubts": ["In ωB97M-V, HfMe⁺ is a mixture of spins (⟨S²⟩ is 0.33, against 0.00 for a pure singlet), and no energy is corrected for that.", "In the reference determinant of CCSD(T), HfMe2 at the anion's structure is a mixture of spins (⟨S²⟩ is 0.48, against 0.00 for a pure singlet), which makes CCSD(T) less sure."]}, "run_times": ["ωB97X-D3(BJ) relaxations of a neutral species, with its vibrations, and its single points in four functionals and with spin–orbit coupling, and its ions at that structure, its Hartree–Fock orbitals and its dipole in small fields, in PySCF, 3 runs (4 to 9 atoms): 35 to 1,015 s each on 4 vCPUs (AMD EPYC).", "CCSD(T) in a quadruple-zeta basis, in PySCF, 3 runs (9 atoms): 330 to 853 s each on 8 vCPUs (AMD EPYC, Intel Xeon).", "search over the ions' shapes, conformers and spins, with the learned potential OrbMol-v2, 3 runs (4 to 9 atoms): 20 to 34 s each on 4 vCPUs (AMD EPYC).", "ωB97X-D3(BJ) relaxations of a cation, with its vibrations, and its single points in four functionals and with spin–orbit coupling, in PySCF, 3 runs (4 to 9 atoms): 17 to 669 s each on 4 vCPUs (AMD EPYC).", "ωB97X-D3(BJ) relaxations of an anion, with its vibrations, and its single points in four functionals and with spin–orbit coupling, in PySCF, 3 runs (4 to 9 atoms): 29 to 807 s each on 4 vCPUs (AMD EPYC).", "CCSD(T) in a quadruple-zeta basis, in PySCF, 6 runs (4 to 5 atoms): 9 to 417 s each on 4 vCPUs (AMD EPYC).", "a repeat of a neutral's Hartree–Fock orbitals, in PySCF (9 atoms): 13 s on 16 vCPUs (Intel Xeon).", "a repeat of two charges' ωB97M-V single points, for the orbital between them, in PySCF (9 atoms): 59 s on 4 vCPUs (AMD EPYC)."]}